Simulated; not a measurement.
{"formula": "Mn3Ni2", "space_group": "P4/mmm", "property": "shifts of the vibrations at Γ with pressure", "method": {"name": "harmonic modes at Γ, from force constants by displacements in r²SCAN, in cells with 2% less and more volume, with the shape and atoms relaxed, in the same magnetic order", "program": "The DFT code, with our own scripts for the modes and their slopes", "known_error": "In our only test on a metal, Sb, the slope was nearly twice the measured one, while in 14 insulators without moments, half of 62 measured slopes, all under 10 cm⁻¹ per GPa, were met within 0.4."}, "notes": ["A Grüneisen parameter is −d ln ν/d ln V, and a slope is that times the frequency over the bulk modulus, both at zero pressure and 0 K.", "In our tests, two codes' Grüneisen parameters differed by up to 0.15 for lines above 170 cm⁻¹, and mostly by up to 0.4 for those from 90 to 150, and none under 90 was compared. For a line near 90 cm⁻¹ that pressure softens fast, they were −5.9 and −4.4.", "In our tests on 20 non-magnetic metals in r²SCAN, 1.5 times the k-points along each axis changed the highest line's Grüneisen parameter by 3% or less in 18, and by 10 and 14% in the other two.", "The k-points can move a metal's low modes far: in our tests a denser mesh raised one by half in one metal, and made a large imaginary one real in another.", "The remaining notes are on the crystal's structure and ground state.", "r²SCAN can give a metal moments that are too large, or that the real one lacks, and can choose the wrong order.", "r²SCAN's large moments on Mn made several metals' volumes over 5% too large in our tests."], "caution": "Some of these results are doubtful; see the notes after them.", "values": {"highest_mode_slope_cm-1_per_GPa": 2.6, "highest_mode_gruneisen_parameter": 1.22, "least_gruneisen_parameter_of_modes_from_50_cm-1": 1.1, "modes": [{"frequency_cm-1": 82, "symmetry": "Eg", "allowed_in": "Raman", "gruneisen_parameter": 1.4, "slope_cm-1_per_GPa": 0.9, "kinetic_energy_and_motion": "Mn 51%, Ni 49%"}, {"frequency_cm-1": 87, "symmetry": "Eu", "allowed_in": "infrared", "gruneisen_parameter": 1.1, "slope_cm-1_per_GPa": 0.7, "kinetic_energy_and_motion": "Mn 75%, Ni 25%"}, {"frequency_cm-1": 90, "symmetry": "A1g", "allowed_in": "Raman", "gruneisen_parameter": 1.8, "slope_cm-1_per_GPa": 1.3, "kinetic_energy_and_motion": "Ni 54%, Mn 46%"}, {"frequency_cm-1": 102, "symmetry": "A2u", "allowed_in": "infrared", "gruneisen_parameter": 1.3, "slope_cm-1_per_GPa": 1.0, "kinetic_energy_and_motion": "Mn 76%, Ni 24%"}, {"frequency_cm-1": 149, "symmetry": "Eu", "allowed_in": "infrared", "gruneisen_parameter": 1.2, "slope_cm-1_per_GPa": 1.4, "kinetic_energy_and_motion": "Mn 61%, Ni 39%"}, {"frequency_cm-1": 156, "symmetry": "A2u", "allowed_in": "infrared", "gruneisen_parameter": 1.8, "slope_cm-1_per_GPa": 2.2, "kinetic_energy_and_motion": "Ni 58%, Mn 42%"}, {"frequency_cm-1": 157, "symmetry": "Eg", "allowed_in": "Raman", "gruneisen_parameter": 1.3, "slope_cm-1_per_GPa": 1.6, "kinetic_energy_and_motion": "Mn 74%, Ni 26%"}, {"frequency_cm-1": 182, "symmetry": "A1g", "allowed_in": "Raman", "gruneisen_parameter": 1.49, "slope_cm-1_per_GPa": 2.1, "kinetic_energy_and_motion": "Ni 75%, Mn 25%"}, {"frequency_cm-1": 195, "symmetry": "Eu", "allowed_in": "infrared", "gruneisen_parameter": 1.6, "slope_cm-1_per_GPa": 2.5, "kinetic_energy_and_motion": "Mn 100%"}, {"frequency_cm-1": 206, "symmetry": "Eg", "allowed_in": "Raman", "gruneisen_parameter": 1.19, "slope_cm-1_per_GPa": 1.9, "kinetic_energy_and_motion": "Ni 76%, Mn 24%"}, {"frequency_cm-1": 228, "symmetry": "Eu", "allowed_in": "infrared", "gruneisen_parameter": 1.29, "slope_cm-1_per_GPa": 2.3, "kinetic_energy_and_motion": "Mn 54%, Ni 46%"}, {"frequency_cm-1": 232, "symmetry": "A1g", "allowed_in": "Raman", "gruneisen_parameter": 1.58, "slope_cm-1_per_GPa": 2.9, "kinetic_energy_and_motion": "Mn 59%, Ni 41%"}, {"frequency_cm-1": 243, "symmetry": "A2u", "allowed_in": "infrared", "gruneisen_parameter": 1.54, "slope_cm-1_per_GPa": 2.9, "kinetic_energy_and_motion": "Mn 78%, Ni 22%"}, {"frequency_cm-1": 246, "symmetry": "Eg", "allowed_in": "Raman", "gruneisen_parameter": 1.28, "slope_cm-1_per_GPa": 2.5, "kinetic_energy_and_motion": "Mn 51%, Ni 49%"}, {"frequency_cm-1": 260, "symmetry": "Eu", "allowed_in": "infrared", "gruneisen_parameter": 1.33, "slope_cm-1_per_GPa": 2.7, "kinetic_energy_and_motion": "Mn 52%, Ni 48%"}, {"frequency_cm-1": 264, "symmetry": "A2u", "allowed_in": "infrared", "gruneisen_parameter": 1.32, "slope_cm-1_per_GPa": 2.7, "kinetic_energy_and_motion": "Mn 66%, Ni 34%"}, {"frequency_cm-1": 268, "symmetry": "A1g", "allowed_in": "Raman", "gruneisen_parameter": 1.27, "slope_cm-1_per_GPa": 2.7, "kinetic_energy_and_motion": "Mn 69%, Ni 31%"}, {"frequency_cm-1": 271, "symmetry": "A2u", "allowed_in": "infrared", "gruneisen_parameter": 1.22, "slope_cm-1_per_GPa": 2.6, "kinetic_energy_and_motion": "Mn 80%, Ni 20%"}], "bulk_modulus_GPa": 128, "percent_change_of_axes_for_1_percent_of_volume": {"a": 0.3, "c": 0.39}}, "structure": {"cell": {"a": 2.894, "c": 15.382}, "sites": [["Mn", "1a", 0, 0, 0], ["Mn", "1d", 0.5, 0.5, 0.5], ["Mn", "2g", 0, 0, 0.1921], ["Mn", "2g", 0, 0, 0.3862], ["Ni", "2h", 0.5, 0.5, 0.0957], ["Ni", "2h", 0.5, 0.5, 0.2881]], "relaxed_in": "r²SCAN", "starting_structure": "a guess, made by putting other elements into another crystal's structure, and relaxing or resizing it with learned potentials"}, "ground_state": {"method": "r²SCAN", "program": "dft", "energy_above_hull_meV_per_atom": 0, "magnetic_order": "ferrimagnetic"}, "notes_on_the_results": {"notes": ["If it's really a metal, free electrons largely hide the infrared lines.", "A separate calculation of its harmonic spectrum, by frozen waves, found no imaginary mode at its own wavevectors."]}, "run_times": {"this_property": ["r²SCAN relaxation in a fixed cell, 5 runs (10 atoms, 676 k-points, spin-polarised): from 26 s (4 steps) to 38 s (3 steps) on 16 vCPUs (AMD EPYC), summing to 2.6 min.", "r²SCAN finite-difference Γ-point phonons with their ground state, 3 runs (10 atoms, 676 k-points, spin-polarised): 17 to 20 min each on 16 vCPUs (Intel Xeon), summing to 54 min.", "Together these used 15 vCPU-hours."]}}